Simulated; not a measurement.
{"formula": "RbMn5S8", "space_group": "P1", "property": "refractive index and optical absorption", "method": {"name": "r²SCAN by independent particles, moved to HSE06's gap, without excitons, local fields, phonons or spin–orbit coupling", "program": "dft", "known_error": "We have no test on magnets, and in our tests on 54 other crystals with direct gaps over 1.2 eV, it missed the refractive index measured below the gap by 3% on average."}, "notes": ["HSE06 can hold up moments and open a false gap in a compound that is really a metal, as many with one d electron or a mixed valence are.", "The onsets share the error of HSE06's gap. In our tests on 44 magnetic insulators of 3d metals, HSE06 missed the measured gap, mostly an edge of absorption, by 0.7 eV on average, and was usually too wide.", "Coordinates of k are in the reciprocal axes of the conventional cell.", "The remaining notes are on the crystal's structure and ground state.", "The crystal's structure is within 0.1 Å of space group P-1.", "r²SCAN can choose the wrong magnetic order, or give one to a crystal that really has none."], "caution": "Some of these results are doubtful; see the notes after them.", "values": {"refractive_index_at_long_wavelengths": 3.21, "electronic_permittivity": 10.3, "refractive_index_at_589_nm": 3.21, "refractive_index_at_589_nm_by_polarisation": {"at 28° from a": 2.74, "at 43° from b": 3.46, "at 35° from c": 3.39}, "birefringence_at_long_wavelengths": 0.258, "birefringence_at_589_nm": 0.714, "abbe_number": null, "onset_of_direct_absorption_at_1_per_μm_eV": 1.16, "onset_above_band_gap_eV": 0.18, "onset_of_direct_absorption_at_10_per_μm_eV": 1.47, "direct_absorption_at_589_nm_per_μm": 26, "efficiency_of_an_ideal_solar_cell_0.5_μm_thick_by_direct_absorption_percent": 27.2}, "structure": {"cell": {"a": 3.74, "b": 8.79, "c": 8.891, "alpha": 105.42, "beta": 96.13, "gamma": 90.95}, "sites": [["Rb", "1a", 0, 0, 0], ["Mn", "1a", 0.0793, 0.4665, 0.3068], ["Mn", "1a", 0.2215, 0.8422, 0.419], ["Mn", "1a", 0.5039, 0.5016, 0.0001], ["Mn", "1a", 0.7611, 0.1634, 0.5801], ["Mn", "1a", 0.9327, 0.5333, 0.691], ["S", "1a", 0.1043, 0.6528, 0.1634], ["S", "1a", 0.1778, 0.3345, 0.5038], ["S", "1a", 0.3233, 0.0191, 0.6613], ["S", "1a", 0.49, 0.672, 0.8382], ["S", "1a", 0.5172, 0.328, 0.1589], ["S", "1a", 0.6592, 0.9838, 0.3381], ["S", "1a", 0.8145, 0.6649, 0.4921], ["S", "1a", 0.9026, 0.3483, 0.8366]], "relaxed_in": "r²SCAN", "starting_structure": "a calculated one from the Alexandria database"}, "ground_state": {"method": "r²SCAN", "program": "dft", "energy_above_hull_meV_per_atom": 14, "magnetic_order": "ferrimagnetic"}, "notes_on_the_results": {"notes": ["Every transition is moved up by 0.66 eV, which makes the least direct gap 1.06 eV, as in HSE06. The band gap in HSE06 is 0.99 eV, and without a phonon or the flip of a spin nothing is absorbed between the two.", "The transition across r²SCAN's least direct gap, at the zone-boundary point k = (0, 0.5, −0.5), is weak: its Kane energy 2|p|²/m is 0.09 eV, as a mean over polarisations. The first transition at that point whose mean Kane energy is 1 eV or more lies 0.98 eV higher.", "Some polarisation reaches 1 per μm at 1.08 eV, and at 1.32 eV all of them do, a spread of 0.24 eV. The first polarisation lies at 50° from c and the last at 39° from c, 85° apart.", "Up to 8 eV, the mean ε₂, smoothed by 0.1 eV, has peaks of 8.3 at 1.8 eV and 8.8 at 3.0 eV.", "Light of 589 nm lies above the direct gap, so the index there is the real part of a complex one, which we haven't tested and which can change fast with the wavelength. The mean index doesn't rise from 656 nm to 486, where it is 3.25 and 3.13, so it has no Abbe number.", "Sunlight (AM1.5G) offers 49.0 mA/cm² above the band gap of 0.99 eV, of which a film 500 nm thick on a mirror, with no reflection at its front, absorbs 42.7 by direct transitions. With only the radiative loss of a perfect absorber with that gap, a film's efficiency would be 27.2%. That is as uncertain as the absorption near the edge.", "The shift exceeds the gap that it corrects, so the strength of the absorption near the edge is uncertain. Where that absorption is strong, the index is uncertain too, even at long wavelengths. In a magnet one shift for all transitions is crude, and those within an ion's own shell, which colour many such crystals, are missing.", "The remaining notes are on the crystal's structure and ground state.", "The crystal's relaxation began in space group C2/m with 14 atoms in the primitive cell, and didn't keep that symmetry.", "Against the structure on which the magnetic orders were first compared, the lowest one's relaxation strains the crystal by up to 7.0% and shifts atoms by up to 0.32 Å.", "Without a U, the gap in r²SCAN of a compound with moments on an open d shell can be several times too narrow."]}, "run_times": {"this_property": ["HSE06 single point with band energies, 2 runs (14 atoms, 30 k-points, bands at 9 k-points, spin-polarised): 54 to 86 s each on 16 vCPUs.", "PBEsol+U single point, 2 runs (14 atoms, 12 k-points, spin-polarised): 5 to 6 s each on 4 vCPUs (AMD EPYC).", "PBEsol+U search for the lowest filling of the orbitals (14 atoms, 12 k-points, spin-polarised, light settings): 14 s on 4 vCPUs (AMD EPYC).", "r²SCAN single point with independent-particle optics (14 atoms, 160 k-points, 80-point k-mesh for the optics, 148 bands, k·p interpolation between the k-points, spin-polarised): 58 s on 16 vCPUs (AMD EPYC).", "r²SCAN single point with independent-particle optics (14 atoms, 160 k-points, 1 k-point for the optics, 43 empty bands, spin-polarised): 52 s on 16 vCPUs (AMD EPYC).", "Together these used 68 vCPU-minutes."]}}